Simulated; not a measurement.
{"formula": "CaMgAmNbO6", "space_group": "Pc", "property": "band gap", "method": {"name": "HSE06, without phonons or spin–orbit coupling", "program": "our DFT code", "known_error": "We have no test on such magnets, and in our tests on four magnetic dioxides of actinides HSE06 missed the measured gap by 0.3 eV on average."}, "notes": ["The least direct gap is taken within one spin.", "With americium this gap may depend on the code: in our one test, of its diiodide, VASP's was 0.4 eV narrower than our DFT code's.", "HSE06's band edges were sought on its k-mesh, at points where the ground state's bands lie at or near their edges, and where its own levels pointed to a narrower gap. So a place that symmetry doesn't fix is usually taken from those bands, and is only rough.", "HSE06 with spin–orbit coupling isn't set up here for magnets.", "Spin–orbit coupling, which is left out, splits a partly filled f shell, and may change this gap markedly.", "Coordinates of k are in the reciprocal axes of the conventional cell.", "The remaining notes are on the crystal's structure and ground state.", "Nearly all the compounds of Am from which the hull is built are copies of like elements' compounds, so a missing competing phase is likelier than usual.", "A partly filled 5f shell has several states in r²SCAN, and a calculation can end in one that is up to 0.1 eV per atom above the lowest, with another gap and another ranking of the magnetic orders. In our tests against measurement, r²SCAN bound trivalent americium too weakly, by about 0.8 eV for each Am atom, and tetravalent by 0.4. So it can make americium divalent where it really isn't.", "The ground state's moments on americium are the spins alone, without the orbital moments that spin–orbit coupling brings. In trivalent americium, the usual kind, the orbital moment cancels the spin, so americium may really have no moment.", "r²SCAN puts the filled 5f levels of americium too high and the empty ones too low, so the real gap may be much wider than r²SCAN's, as it was by 1.5 to 2 eV in our tests of three dioxides.", "The ground state's two gaps alone don't show whether spin–orbit coupling has inverted the bands.", "r²SCAN can choose the wrong magnetic order, or give one to a crystal that really has none."], "structure": {"cell": {"a": 5.48, "b": 5.63, "c": 9.536, "beta": 124.89}, "sites": [["Ca", "2a", 0, 0.199, 0], ["Mg", "2a", 0.2414, 0.2487, 0.7504], ["Am", "2a", 0.483, 0.2973, 0.4972], ["Nb", "2a", 0.7406, 0.2481, 0.2488], ["O", "2a", 0.0864, 0.0572, 0.2969], ["O", "2a", 0.4021, 0.4371, 0.2104], ["O", "2a", 0.5088, 0.0524, 0.7026], ["O", "2a", 0.5841, 0.2773, 0.0055], ["O", "2a", 0.8943, 0.2158, 0.4961], ["O", "2a", 0.9804, 0.4591, 0.7986]], "relaxed_in": "r²SCAN", "starting_structure": "a guess, made by putting other elements into another crystal's structure, with its cell estimated from like compounds, by learned potentials and a fit to DFT's volumes"}, "values": {"band_gap_eV": 3.06, "gap_type": "indirect", "valence_top_at": "Γ", "conduction_bottom_at": "zone-boundary point k = (0, 0.5, 0)", "least_direct_gap_eV": 3.23, "least_direct_gap_at": "near k = (0, 0.31, 0)", "band_gap_with_spin_orbit_eV": null}, "ground_state": {"method": "r²SCAN", "program": "our DFT code", "energy_above_hull_meV_per_atom": 16, "band_gap_eV": 0.47, "band_gap_with_spin_orbit_eV": 0.34, "magnetic_order": "ferromagnetic"}, "notes_on_the_results": {"notes": ["Both edges belong to the majority spin."]}, "run_times": {"this_property": ["Our DFT code, HSE06 single point with band energies, 2 runs (20 atoms, 36 k-points, bands at 9 k-points, spin-polarised): 11 to 12 min each on 16 vCPUs (Intel Xeon).", "Our DFT code, PBEsol+U single point, 2 runs (20 atoms, 12 k-points, spin-polarised): 28 to 45 s each on 4 vCPUs (Intel Xeon).", "Our DFT code, PBEsol+U search for the lowest filling of the orbitals (20 atoms, 12 k-points, spin-polarised, light settings): 2.5 min on 4 vCPUs (Intel Xeon).", "Together these used 6.3 vCPU-hours."]}}